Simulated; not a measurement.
{"formula": "Zr5TaN6", "space_group": "C2/m", "property": "Bader charges", "method": {"name": "r²SCAN, with Bader's analysis of the density", "program": "our DFT code", "known_error": "In our tests on over 100 crystals, our DFT code's and VASP's mean charges of an element differed by 0.01 e in the median, and by about 0.3 e at most, in perchlorates, where our DFT code's match a calculation with all the electrons."}, "notes": ["A Bader charge is not an oxidation state: in a salt it's usually smaller, and in an alloy it also counts how the atoms share the space.", "Our own script averages the atoms' charges, and gives any maximum of the density on a bond between two like atoms of a non-metal or metalloid to those atoms.", "Electrons between the atoms, as in an electride, count as an atom's unless the density has a maximum there.", "The values leave out spin–orbit coupling."], "structure": {"cell": {"a": 5.569, "b": 9.656, "c": 5.575, "beta": 109.5}, "sites": [["Zr", "2a", 0, 0, 0], ["Zr", "4g", 0, 0.3333, 0], ["Zr", "4h", 0, 0.1659, 0.5], ["Ta", "2d", 0, 0.5, 0.5], ["N", "4i", 0.2548, 0, 0.7477], ["N", "8j", 0.2453, 0.3358, 0.7444]], "relaxed_in": "r²SCAN", "starting_structure": "a calculated one from the Alexandria database"}, "values": {"mean_charges_e": {"Zr": 1.97, "Ta": 1.98, "N": -1.97}, "mean_basin_volumes_Å3": {"Zr": 11.3, "Ta": 11.8, "N": 12.1}}, "ground_state": {"method": "r²SCAN", "program": "our DFT code", "energy_above_hull_meV_per_atom": 72, "magnetic_order": "none"}, "run_times": {"this_property": ["Our DFT code, r²SCAN single point with Bader charges (12 atoms, 600 k-points): 12 s on 16 vCPUs (AMD EPYC)."]}}